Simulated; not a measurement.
{"formula": "Rb2IrF6", "space_group": "P-3m1", "property": "orbital make-up of the electronic states", "method": {"name": "r²SCAN, with Löwdin's projections of the states", "program": "our DFT code", "known_error": "In our tests on 61 crystals, our DFT code and VASP agreed within 0.05 eV on a centre and 1 point on a share nine times in ten, but another choice of orbitals often changes a share by 10 to 60% of itself, and typically moves a centre by 0.1 eV, or by 0.3 for an early metal's d and 0.7 for a metal's p."}, "notes": ["Our DFT code projects the states on free atoms' orbitals, made orthogonal by Löwdin's method, and our own script averages over energy, so counts and shares are approximate.", "A shell's centre is the mean energy of the middle 80% of its filled states, over all its element's atoms, and its marks are the means around their 10% and 90% points. Its count includes its share of the bonds, so a formally empty shell has one too.", "What a shell has below the lowest energy that is counted, as in the 2s bands of N, O and F, is left out, so its count can be short.", "Energies are from the valence-band top, and states are counted down to −12 eV, or −17 for Rb 4p. A shell may have gaps between its marks, so its centre is a mean and needn't be a level. Weight in a distant band can pull a mark far out, and the centre too.", "The shares of the highest filled and the lowest empty state are means over any states that are degenerate with them. Those within 0.3 eV can differ, since a flatter band nearby can outweigh that state.", "The rest of the states lies in shells that aren't named, such as most elements' outer s, or in no orbital, as between the atoms. Most metals' empty p shells aren't projected on, so their neighbours' counts and shares take in part of that weight.", "These states are calculated without spin–orbit coupling, which would split Ir 5d and Rb 4p.", "The remaining notes are on the crystal's structure and ground state.", "With spin–orbit coupling a gap in r²SCAN is usually too narrow, so it needn't be nearer the real one than the gap without.", "The magnetic orders were compared without spin–orbit coupling, which is strong on Ir, and can change which is lowest.", "r²SCAN can choose the wrong magnetic order, or give one to a crystal that really has none."], "caution": "The crystal's structure or ground state is in some doubt; see the notes after the results.", "values": {"filled_shells": {"Rb 4p": {"electrons_per_atom": 6.0, "centre_eV": -9.31, "lower_mark_eV": -9.5, "upper_mark_eV": -8.8}, "Ir 5d": {"electrons_per_atom": 6.4, "centre_eV": -3.32, "lower_mark_eV": -6.8, "upper_mark_eV": -0.1}, "F 2p": {"electrons_per_atom": 5.6, "centre_eV": -4.4, "lower_mark_eV": -6.5, "upper_mark_eV": -2.8}}, "shares_within_0.3_eV_of_the_valence_band_top_percent": {"Ir 5d": 66, "F 2p": 33, "the rest": 1}, "shares_within_0.3_eV_of_the_conduction_band_bottom_percent": {"Ir 5d": 72, "F 2p": 27, "the rest": 1}, "shares_of_the_highest_filled_state_percent": {"Ir 5d": 65, "F 2p": 35, "the rest": 1}, "shares_of_the_lowest_empty_state_percent": {"Ir 5d": 73, "F 2p": 25, "the rest": 2}}, "structure": {"cell": {"a": 5.952, "c": 4.767}, "sites": [["Rb", "2d", "1/3", "2/3", 0.2887], ["Ir", "1a", 0, 0, 0], ["F", "6i", 0.1581, 0.8419, 0.7756]], "relaxed_in": "r²SCAN", "starting_structure": "a measured one from the Crystallography Open Database"}, "ground_state": {"method": "r²SCAN", "program": "our DFT code", "energy_above_hull_meV_per_atom": 0, "magnetic_order": "antiferromagnetic"}, "notes_on_the_results": {"notes": ["The highest energy at which Rb 4p holds most of the states is −9.10 eV, and the next band begins 2.10 eV above that.", "The remaining notes are on the crystal's structure and ground state.", "Learned potentials relaxed some other structures of this formula and put them higher, and DFT didn't calculate them, so one may still be lower.", "Without a U, the gap in r²SCAN of a compound with moments on an open d shell can be several times too narrow.", "Spin–orbit coupling takes the ground state's largest spin moment from 0.52 to 0.27 μB."]}, "run_times": {"this_property": ["Our DFT code, r²SCAN single point with density of states (18 atoms, 108 k-points, 726-point k-mesh for the density of states, spin-polarised): 18 s on 16 vCPUs (AMD EPYC)."]}}